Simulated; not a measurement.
{"formula": "CaNbRh", "space_group": "P4/nmm", "property": "orbital make-up of the electronic states", "method": {"name": "r²SCAN+rVV10, with Löwdin's projections of the states", "program": "our DFT code", "known_error": "In our tests on 61 crystals, our DFT code and VASP agreed within 0.05 eV on a centre and 1 point on a share nine times in ten, but another choice of orbitals often changes a share by 10 to 60% of itself, and typically moves a centre by 0.1 eV, or by 0.3 for an early metal's d and 0.7 for a metal's p."}, "notes": ["Our DFT code projects the states on free atoms' orbitals, made orthogonal by Löwdin's method, and our own script averages over energy, so counts and shares are approximate.", "A shell's centre is the mean energy of the middle 80% of its filled states, over all its element's atoms, and its marks are the means around their 10% and 90% points. Its count includes its share of the bonds, so a formally empty shell has one too.", "Energies are from the Fermi level, and states are counted down to −12 eV, or −17 for Nb 4d. A shell may have gaps between its marks, so its centre is a mean and needn't be a level. Weight in a distant band can pull a mark far out, and the centre too.", "Densities of states are of both spins, and are converged to about 5%, except beside narrow peaks and in dips. Those at the Fermi level are averaged over about 0.1 eV, so beside a steep edge they take in its tail.", "The rest of the states lies in shells that aren't named, such as most elements' outer s, or in no orbital, as between the atoms. Most metals' empty p shells aren't projected on, so their neighbours' counts and shares take in part of that weight.", "The empty d shell of Ca is projected on for the shares, and not for the counts.", "The d shell of Ca is wide enough to take in part of the neighbours' states, so its weight at the Fermi level can be too high."], "structure": {"origin_choice": 2, "cell": {"a": 3.21, "c": 12.331}, "sites": [["Ca", "2c", 0.25, 0.25, 0.1438], ["Nb", "2c", 0.25, 0.25, 0.4249], ["Rh", "2c", 0.25, 0.25, 0.6889]], "relaxed_in": "r²SCAN+rVV10", "starting_structure": "a calculated one from the Open Quantum Materials Database"}, "values": {"filled_shells": {"Nb 4d": {"electrons_per_atom": 4.1, "centre_eV": -2.75, "lower_mark_eV": -4.5, "upper_mark_eV": -0.6}, "Rh 4d": {"electrons_per_atom": 8.4, "centre_eV": -3.04, "lower_mark_eV": -4.3, "upper_mark_eV": -1.4}}, "states_at_the_fermi_level_per_eV_per_atom": 0.53, "mean_states_per_eV_per_atom_in_ranges_from_the_fermi_level": {"−1.5 to 0 eV": 0.7, "−0.3 to 0 eV": 0.48, "0 to 0.3 eV": 0.58, "0 to 1.5 eV": 0.99}, "shares_at_the_fermi_level_percent": {"Nb 4d": 32, "Ca 3d": 30, "Rh 4d": 16, "the rest": 22}, "states_at_the_fermi_level_per_eV_per_atom_of_its_element": {"Ca 3d": 0.48, "Nb 4d": 0.51, "Rh 4d": 0.25}}, "ground_state": {"method": "r²SCAN+rVV10", "program": "our DFT code", "energy_above_hull_meV_per_atom": 44, "magnetic_order": "none"}, "notes_on_the_results": {"notes": ["Within 1.5 eV of the Fermi level the density of states, per eV and atom and averaged over about 0.1 eV, is highest (1.47) at +1.00 eV. Within 1.5 eV of the Fermi level it is lowest (0.47) at −0.15 eV."]}, "run_times": {"this_property": ["Our DFT code, r²SCAN+rVV10 single point with density of states, 2 runs (6 atoms, 363 k-points, 2,400-point k-mesh for the density of states): 14 to 25 s each on 16 vCPUs (Intel Xeon).", "Of these, the runs added for the analysis of the shells (methods run: r²SCAN+rVV10) used 6.7 vCPU-minutes.", "Of these, the runs added for the analysis of the Fermi level (methods run: r²SCAN+rVV10) used 3.7 vCPU-minutes.", "A calculation may also rest on runs that weren't added for it."]}}